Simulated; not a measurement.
{"formula": "KGaP2S7", "space_group": "C2", "property": "spin–orbit splittings at the band edges", "method": {"name": "r²SCAN with spin–orbit coupling", "program": "dft", "known_error": "In our tests on 11 semiconductors with no atom heavier than tellurium, r²SCAN's split-off energies were typically 5% under the measured ones (in Carrier and Wei, arXiv:cond-mat/0403409), while its gaps are usually too narrow, and its spin splittings have had only one test against measurement (Sakano et al., arXiv:1205.3005)."}, "notes": ["The bands, and so the gap, were made self-consistent with spin–orbit coupling, with no atom moved.", "Coordinates of k are in the reciprocal axes of the conventional cell.", "The remaining notes are on the crystal's structure and ground state.", "The gap in r²SCAN is typically 20 to 30% too narrow, by our tests."], "structure": {"cell": {"a": 8.603, "b": 9.757, "c": 6.413, "beta": 97.05}, "sites": [["K", "2a", 0, 0, 0], ["Ga", "2b", 0, 0.595, 0.5], ["P", "4c", 0.2025, 0.254, 0.5764], ["S", "2b", 0, 0.1267, 0.5], ["S", "4c", 0.1475, 0.4251, 0.7296], ["S", "4c", 0.1651, 0.6288, 0.2203], ["S", "4c", 0.1841, 0.7734, 0.6782]], "relaxed_in": "r²SCAN", "starting_structure": "a calculated one from the Open Quantum Materials Database"}, "values": {"r²SCAN_gap_without_the_coupling_eV": 2.41, "r²SCAN_gap_with_the_coupling_eV": 2.4, "valence_top_at": "near k = (0.17, 0, −0.21)", "conduction_bottom_at": "Γ", "valence_spin_splitting_meV": 8, "conduction_spin_splitting_meV": 0, "conduction_spin_splitting_coefficient_α_eV_Å": "under 0.05"}, "ground_state": {"method": "r²SCAN", "program": "dft", "energy_above_hull_meV_per_atom": 28, "magnetic_order": "none"}, "notes_on_the_results": {"notes": ["Without the coupling, neither edge is a threefold level that lies clear of the other bands, so no split-off energy is given.", "Spins at the valence edge: the band's two branches lie 8.1 meV apart. The edge is a valley away from the k-points at which time reversal makes them meet, so it has no linear coefficient.", "Spins at the conduction edge: the band's two branches lie within 1 meV of each other. Near Γ they have no splitting that is linear in k, or one with a coefficient under 0.05 eV Å. The fit gives about 0.017, which is too small to be resolved here."]}, "run_times": {"this_property": ["r²SCAN+SOC single point with band energies (11 atoms, 36 k-points, with a search for the band edges over many further k-points): 65 s on 16 vCPUs (Intel Xeon)."]}}